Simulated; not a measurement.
{"formula": "KNaS2O7", "space_group": "P-1", "property": "band gap", "method": {"name": "HSE06, without phonons or spin–orbit coupling, but for the values that name the coupling", "program": "dft"}, "notes": ["Coordinates of k are in the reciprocal axes of the conventional cell."], "structure": {"cell": {"a": 5.887, "b": 7.161, "c": 7.41, "alpha": 100.98, "beta": 90.63, "gamma": 95.45}, "sites": [["K", "2i", 0.2179, 0.2778, 0.4333], ["Na", "2i", 0.1952, 0.1516, 0.9003], ["S", "2i", 0.2808, 0.671, 0.9039], ["S", "2i", 0.2982, 0.7787, 0.3067], ["O", "2i", 0.1087, 0.8953, 0.3085], ["O", "2i", 0.1073, 0.8019, 0.8943], ["O", "2i", 0.2266, 0.4815, 0.7964], ["O", "2i", 0.2804, 0.6544, 0.4394], ["O", "2i", 0.2682, 0.6217, 0.1126], ["O", "2i", 0.4804, 0.1154, 0.6952], ["O", "2i", 0.4898, 0.2436, 0.1134]], "relaxed_in": "r²SCAN", "starting_structure": "a calculated one from the Materials Project"}, "values": {"band_gap_eV": 7.51, "gap_type": "indirect", "valence_top_at": "zone-boundary point k = (0, 0.5, 0)", "conduction_bottom_at": "Γ", "least_direct_gap_eV": 7.57, "least_direct_gap_at": "Γ", "band_gap_with_spin_orbit_eV": 7.51}, "ground_state": {"method": "r²SCAN", "program": "dft", "energy_above_hull_meV_per_atom": 0, "band_gap_eV": 6.29, "magnetic_order": "none"}, "notes_on_the_results": {"notes": ["Spin–orbit coupling doesn't change the gap in r²SCAN on this structure, and so is taken not to change HSE06's."], "on_the_method": {"known_error": "In our tests on 19 crystals other than halides to which it gave over 6 eV, HSE06 missed the measured gap, mostly an edge of absorption, by 0.65 eV on average, and was usually too narrow."}}, "run_times": {"this_property": ["HSE06 single point with band energies (22 atoms, 24 k-points, bands at 4 k-points): 23 s on 16 vCPUs (AMD EPYC).", "r²SCAN+SOC single point with band energies (22 atoms, 36 k-points, with a search for the band edges over many further k-points): 21 s on 16 vCPUs (AMD EPYC).", "Together these used 12 vCPU-minutes.", "Of these, the runs added for a study of the band edges with spin–orbit coupling (methods run: r²SCAN+SOC) used 5.6 vCPU-minutes.", "A calculation may also rest on runs that weren't added for it."]}}